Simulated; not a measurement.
{"formula": "RhPdSn2", "space_group": "Pmc2_1", "property": "optical response and colour of a metal", "method": {"name": "r²SCAN", "program": "dft", "known_error": "In our tests on 21 metals, its reflectance near 633 nm missed the measured one by 4 percentage points in the median, but by 19 to 28 in copper, TiN and AuAl₂, and in an earlier test by 38 in VN."}, "notes": ["The spectrum is that of independent particles, without local fields or spin–orbit coupling. The free electrons' damping isn't calculated, but taken as 0.1 eV. The transitions between bands are smeared by 0.1 eV, and their lifetimes, which would smooth peaks and dips, are left out.", "A reflectance is a flat surface's at normal incidence, and the colour is that of its mirror reflection in daylight. They and ε are means over polarisations. The film is free-standing and has that mean ε, and the sunlight is AM1.5G. The sphere is far smaller than the wavelength, and a value for a range is a mean over photon energy.", "The lowest plasmon is taken as the first energy at which ε₁ rises through zero with an ε₂ under 2, or under 5 if that zero is sharp. The strongest peak of energy loss can lie far higher. Over 8 eV ε₁ often grazes zero, so the plasmon can be many eV wide, and another zero could have counted. Its energy hasn't been tested against measurement."], "structure": {"cell": {"a": 3.926, "b": 6.585, "c": 5.887}, "sites": [["Rh", "2a", 0, 0.0438, 0], ["Pd", "2b", 0.5, 0.4473, 0.0157], ["Sn", "2a", 0, 0.3315, 0.312], ["Sn", "2b", 0.5, 0.1525, 0.7086]], "relaxed_in": "r²SCAN", "starting_structure": "a guess, made by putting other elements into another crystal's structure, and relaxing or resizing it with learned potentials"}, "values": {"unscreened_plasma_energy_of_free_electrons_eV": 4.0, "least_unscreened_plasma_energy_over_polarisations_eV": 3.1, "polarisation_of_plasmon_and_onset": "along a", "lowest_plasmon_eV": 15.18, "interband_onset_eV": null, "reflectance_percent": {"450 nm": 51, "550 nm": 54, "633 nm": 57, "650 nm": 57}, "permittivity_at_633_nm": {"ε1": -0.47, "ε2": 21}, "interband_ε2": {"0.5 eV": 44, "0.75 eV": 30, "1 eV": 33, "1.25 eV": 26, "1.5 eV": 26, "2 eV": 20, "3 eV": 15, "5 eV": 9.1}, "plasmonic_quality_−ε1/ε2_at_633_nm": 0.02, "colour_CIELAB": {"L*": 79, "a*": 0, "b*": 4, "C*": 4}, "sunlight_absorbed_by_an_opaque_piece_percent": 44, "daylight_through_a_10_nm_film_percent": 25, "width_of_hyperbolic_range_eV": 0.0, "absorption_of_a_small_sphere_in_water_um2_per_um3": {"400 to 700 nm": 14, "700 to 1350 nm": 4.5}, "mean_interband_ε2_from_800_to_2500_nm": 30}, "ground_state": {"method": "r²SCAN", "program": "dft", "energy_above_hull_meV_per_atom": 0, "magnetic_order": "none"}, "notes_on_the_results": {"notes": ["The free electrons' plasma energy is 4.00 eV (5.3 along a, 3.3 along b and 3.1 along c). The plasmon is given for light polarised along a, where the crystal conducts best. With the transitions between bands, the lowest plasmon lies at 15.18 eV, where that polarisation's ε₁ rises through zero and ε₂, with the free electrons' part, is 1.1.", "For light polarised along a, the ε₂ of the transitions between bands is already over 1 at 0.3 eV, the lowest energy that is looked at, so no onset is given. A clear window, in which it stays under 1 just above the plasmon, is looked for only where the plasmon lies under 5 eV.", "At 633 nm, by axis, ε is −11 + 18i along a, −2.3 + 28i along b and 11 + 16i along c. Depending on the polarisation, it reflects 66% along a, 60% along b and 45% along c, a contrast of 21 points.", "The absorption of a small sphere of it in water has no strong, clear peak between 0.5 and 5 eV, but rises to 58 μm² per μm³ by 5 eV. The sphere's plasmon needs ε₁ near −3.5 and a small ε₂.", "From 0.63 eV to 3.22 eV, ε₁ is negative for one polarisation and positive for another, and that is the widest of several such stretches. But to count as hyperbolic it has to be larger in size than ε₂ in both, and no such range is 0.05 eV wide. Within that stretch it comes nearest at 1.88 eV, where ε is −13 + 21i along a, 0.34 + 29i along b and 12 + 16i along c."]}, "run_times": {"this_property": ["r²SCAN single point with independent-particle optics (8 atoms, 400 k-points, 200-point k-mesh for the optics, 129 bands, k·p interpolation between the k-points): 1.8 min on 4 vCPUs (AMD EPYC)."]}}